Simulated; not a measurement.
{"material": "amorphous Si₀.₈Al₀.₂O₁.₉ on monolayer MoSe₂", "family": "amorphous insulators on monolayer channels", "design": {"channel": "MoSe2", "host": "Si", "guest": "Al", "share": 0.2, "nitrogen": 0}, "what": "one periodic stack of amorphous Si₀.₈Al₀.₂O₁.₉ and monolayer MoSe₂, with two interfaces", "formula": "Al10Mo12H8O99Se24Si40", "method": "A stack is periodic, with one perfect trigonal prismatic sheet of 12 formula units between the two faces of a film of the insulator. The film was melted and quenched alone by the learned potential PET-MAD, with every mass set to 25 u, and four hydrogens on each face, which extra anions balance (two H₂O in an oxide). Restraints kept it within 21 Å, the anions apart, and each hydrogen on an anion near its face. That potential, with D3's dispersion, laid the sheet on the film and set the stack's height. Then r²SCAN+rVV10 relaxed its atoms for up to about eight steps at Γ, and r²SCAN at one other k-point lined up the sheet and the film's middle by the potentials at their atoms. The insulator's edges are medians over 6 cells of the glass alone, which PET-MAD quenched and r²SCAN relaxed. They are from PBE0 with 1/ε∞ of exact exchange, in one snapshot of PET-MAD's zero-point and 300 K vibrations. The sheet is cut from the 2H crystal, as r²SCAN+rVV10 relaxes that. Its edges are the free sheet's in HSE06, each moved as spin–orbit coupling moves r²SCAN's. The code is our DFT code, but for the crystal, the spin–orbit shifts and the glass's ε∞, which are VASP's.", "check_against_measurements": {"summary": "This method failed its check, against 20 barriers for holes by photoemission on MoS₂ and WS₂ of one or more layers. A change of insulator was 1.31 eV off (root mean square), where 0.5 was allowed and predicting no change gives 1.28. The values were 1.0 eV off, and the worst, one each of TiO₂ and ZnO, 2.5 eV. Three changes of channel on silica were 0.95 eV off, against 0.57. Six conduction edges by internal photoemission were from 0.4 eV too low to 1.4 eV too high. These figures are from before hydrogen was tethered to the anions in the melt. The channel's gap, which the barrier for electrons subtracts, is unchecked, as are the density, the permittivity and the bonds.", "properties": {}}, "caveats": ["The barriers rest on the dipoles of the film's faces, which the potential and the assumed amount of hydrogen set, and the standard errors leave that out. The potential feels no long-range field, and nothing keeps a film unpolarised. So a stack's barriers are for the film's middle, between faces whose own can differ by 2 eV. An insulator that is grown on a sheet may meet it quite differently, and its screening of the sheet's gap isn't included.", "A stack has a gap if r²SCAN gives it over 0.3 eV at its one k-point. The others are averaged in, and the mean is unsound if they are the majority.", "By our own rule, a cell is partly crystallised if its cations' strongest Bragg peak is over half a perfect crystal's. Glassy ones have 0.15 to 0.4 of it, and some lie between.", "The hybrid's gaps of these glasses can miss those of real films by about 2 eV either way. Silica's is 9.9 eV against a measured 8.9 (Afanas'ev and Stesmans, 2000).", "The quick quench leaves defects in some films, such as molecules of water, or silicon with under four anions."], "this_stack": {"electron_barrier_ev": 2.409, "hole_barrier_ev": 4.77, "r2scan_gap_at_one_k_point_ev": 1.997}, "mean_of_all_stacks": {"electron_barrier_ev": 2.297, "hole_barrier_ev": 4.881, "percent_with_a_gap": 100.0}, "partly_crystallised": false, "strongest_bragg_peak_of_the_cations": 0.198, "closest_pair_across_without_hydrogen": {"atoms": "Se–O", "angstrom": 3.06}, "hydrogens_on_no_anion": 0, "oxygens_with_two_or_more_hydrogens": 0, "silicons_with_under_four_anions": 0, "quench_ps": 13.8, "structure_from_learned_potential": {"lattice_angstrom": [[11.46, 0.0, 0.0], [-5.73, 9.924, 0.0], [0.0, 0.0, 28.406]], "sites_fractional": [["Mo", 0.1703, 0.6761, 0.0642], ["Se", 0.8357, 0.3427, 0.0061], ["Se", 0.8356, 0.3406, 0.1226], ["Mo", 0.335, 0.0087, 0.0635], ["Se", 0.0023, 0.6768, 0.0077], ["Se", 0.0036, 0.6763, 0.1229], ["Mo", 0.1678, 0.1745, 0.0633], ["Se", 0.8362, 0.842, 0.0053], ["Se", 0.8344, 0.8432, 0.1222], ["Mo", 0.3353, 0.5088, 0.0629], ["Se", 0.0019, 0.1761, 0.0051], ["Se", 0.0016, 0.1749, 0.1218], ["Mo", 0.5029, 0.8439, 0.0618], ["Se", 0.1681, 0.5093, 0.0053], ["Se", 0.1704, 0.509, 0.1221], ["Mo", 0.5009, 0.3405, 0.0641], ["Se", 0.1676, 0.0077, 0.0054], ["Se", 0.1696, 0.01, 0.1223], ["Mo", 0.6692, 0.6763, 0.0635], ["Se", 0.3358, 0.3413, 0.0051], ["Se", 0.3334, 0.3416, 0.1212], ["Mo", 0.8355, 0.009, 0.0632], ["Se", 0.5031, 0.675, 0.0042], ["Se", 0.5016, 0.6785, 0.1196], ["Mo", 0.6692, 0.1751, 0.0638], ["Se", 0.3336, 0.8419, 0.0046], ["Se", 0.3383, 0.8435, 0.121], ["Mo", 0.8357, 0.5077, 0.065], ["Se", 0.5023, 0.1754, 0.0055], ["Se", 0.5016, 0.1742, 0.1221], ["Mo", 0.0023, 0.8439, 0.0646], ["Se", 0.6691, 0.507, 0.0068], ["Se", 0.6677, 0.5091, 0.1222], ["Mo", 0.0022, 0.3421, 0.0639], ["Se", 0.6706, 0.0111, 0.0043], ["Se", 0.668, 0.0072, 0.1209], ["O", 0.7432, 0.6595, 0.4705], ["O", 0.2304, 0.8645, 0.5542], ["O", 0.2218, 0.3526, 0.6383], ["O", 0.0973, 0.2495, 0.8232], ["O", 0.9733, 0.3579, 0.334], ["Si", 0.1213, 0.2576, 0.4447], ["O", 0.7443, 0.6097, 0.9014], ["Si", 0.7173, 0.09, 0.7822], ["O", 0.2508, 0.6183, 0.7032], ["O", 0.0564, 0.0072, 0.8526], ["O", 0.6108, 0.9102, 0.3133], ["Si", 0.1298, 0.1835, 0.5454], ["Si", 0.1935, 0.0372, 0.6805], ["O", 0.972, 0.8593, 0.7762], ["O", 0.5722, 0.6162, 0.2854], ["O", 0.2768, 0.3432, 0.5509], ["Al", 0.4617, 0.7747, 0.4468], ["O", 0.5378, 0.5409, 0.527], ["Al", 0.4545, 0.3812, 0.5482], ["O", 0.0298, 0.4014, 0.6631], ["O", 0.6831, 0.3151, 0.5926], ["O", 0.7963, 0.9291, 0.2515], ["O", 0.9001, 0.358, 0.5459], ["O", 0.7378, 0.7839, 0.5469], ["O", 0.5856, 0.7673, 0.4775], ["O", 0.6521, 0.9479, 0.809], ["O", 0.6425, 0.4228, 0.4276], ["O", 0.8315, 0.5098, 0.6618], ["O", 0.9852, 0.9371, 0.4299], ["Si", 0.2605, 0.003, 0.5788], ["O", 0.3256, 0.5947, 0.2625], ["Al", 0.3608, 0.3403, 0.6613], ["Si", 0.2937, 0.1653, 0.3872], ["O", 0.655, 0.6647, 0.6312], ["O", 0.3486, 0.6029, 0.4298], ["O", 0.9634, 0.736, 0.8555], ["Si", 0.8582, 0.5862, 0.876], ["O", 0.5085, 0.1441, 0.6731], ["O", 0.5442, 0.7868, 0.2294], ["Si", 0.476, 0.8223, 0.3449], ["Si", 0.8581, 0.5202, 0.7178], ["O", 0.0671, 0.2101, 0.3065], ["Si", 0.0886, 0.0812, 0.3063], ["O", 0.8777, 0.1505, 0.7738], ["Si", 0.6983, 0.6283, 0.3159], ["O", 0.5013, 0.743, 0.6747], ["O", 0.7924, 0.874, 0.7147], ["O", 0.6645, 0.7244, 0.7957], ["O", 0.2244, 0.1285, 0.3356], ["O", 0.2482, 0.2463, 0.4226], ["O", 0.0683, 0.0034, 0.2571], ["Si", 0.5, 0.0487, 0.7159], ["Si", 0.0448, 0.8745, 0.8278], ["O", 0.9199, 0.5503, 0.3478], ["Si", 0.6439, 0.686, 0.5047], ["O", 0.4303, 0.0973, 0.5741], ["O", 0.2495, 0.0211, 0.4111], ["Si", 0.5555, 0.4092, 0.3815], ["Al", 0.793, 0.7684, 0.7578], ["Si", 0.7489, 0.3322, 0.5416], ["O", 0.0918, 0.5808, 0.5042], ["O", 0.1276, 0.6133, 0.4064], ["O", 0.4526, 0.249, 0.3769], ["O", 0.1459, 0.3985, 0.4633], ["O", 0.4568, 0.5237, 0.2059], ["Si", 0.5081, 0.62, 0.6504], ["Si", 0.4761, 0.6309, 0.2474], ["Si", 0.2683, 0.8575, 0.4987], ["O", 0.7397, 0.7186, 0.3637], ["Si", 0.779, 0.7702, 0.599], ["O", 0.4342, 0.0788, 0.7634], ["O", 0.6992, 0.202, 0.8128], ["O", 0.4492, 0.7431, 0.7659], ["Si", 0.3679, 0.539, 0.381], ["O", 0.4479, 0.669, 0.3483], ["Si", 0.2819, 0.0291, 0.7776], ["Si", 0.2653, 0.4473, 0.5905], ["O", 0.8271, 0.7004, 0.2803], ["O", 0.0099, 0.5512, 0.7309], ["O", 0.8978, 0.5706, 0.4395], ["Si", 0.0102, 0.2913, 0.7891], ["Si", 0.8005, 0.3619, 0.8042], ["O", 0.0497, 0.7404, 0.6689], ["O", 0.1985, 0.9067, 0.8149], ["Si", 0.7559, 0.5268, 0.4633], ["Si", 0.1007, 0.4887, 0.7094], ["O", 0.4556, 0.2644, 0.5104], ["O", 0.0787, 0.1619, 0.4922], ["O", 0.2005, 0.9518, 0.7273], ["Al", 0.0205, 0.8087, 0.7189], ["O", 0.4919, 0.8767, 0.3977], ["O", 0.939, 0.534, 0.9084], ["O", 0.2743, 0.1915, 0.6918], ["O", 0.4892, 0.724, 0.856], ["O", 0.8412, 0.9175, 0.6228], ["Si", 0.6551, 0.9216, 0.2579], ["O", 0.1526, 0.4767, 0.5745], ["Al", 0.9015, 0.8742, 0.2712], ["O", 0.9542, 0.9506, 0.3317], ["Si", 0.9641, 0.4782, 0.3083], ["Si", 0.1681, 0.1632, 0.8374], ["O", 0.4091, 0.572, 0.6032], ["O", 0.0322, 0.1897, 0.5838], ["Si", 0.9978, 0.6232, 0.3955], ["O", 0.9506, 0.3816, 0.8125], ["Al", 0.1852, 0.5675, 0.4569], ["O", 0.1077, 0.5897, 0.2877], ["O", 0.7849, 0.4687, 0.8368], ["O", 0.6446, 0.1918, 0.5136], ["Si", 0.3988, 0.747, 0.713], ["O", 0.2381, 0.9916, 0.6344], ["O", 0.6447, 0.4733, 0.3339], ["O", 0.3254, 0.7611, 0.4821], ["O", 0.7495, 0.4561, 0.5136], ["O", 0.1341, 0.8339, 0.472], ["Si", 0.0375, 0.5041, 0.552], ["Si", 0.0726, 0.3048, 0.35], ["O", 0.3465, 0.8036, 0.3139], ["O", 0.0278, 0.9563, 0.6841], ["Si", 0.4869, 0.145, 0.5163], ["O", 0.2747, 0.2366, 0.8797], ["Si", 0.5644, 0.7832, 0.806], ["O", 0.8506, 0.6577, 0.7329], ["O", 0.8503, 0.4126, 0.2674], ["O", 0.2537, 0.1486, 0.7935], ["O", 0.4622, 0.4951, 0.6859], ["O", 0.4027, 0.8893, 0.704], ["O", 0.2555, 0.7698, 0.2266], ["Al", 0.0347, 0.2622, 0.6397], ["Al", 0.8963, 0.8429, 0.3805], ["Si", 0.9454, 0.6386, 0.6301], ["O", 0.646, 0.0736, 0.7314], ["O", 0.0294, 0.7822, 0.3864], ["O", 0.1084, 0.3847, 0.7474], ["O", 0.0207, 0.2167, 0.3987], ["O", 0.4504, 0.3243, 0.6114], ["O", 0.649, 0.0477, 0.2336], ["Si", 0.1051, 0.9031, 0.4282], ["Al", 0.5319, 0.2253, 0.62], ["O", 0.3945, 0.0095, 0.4881], ["O", 0.1863, 0.0796, 0.5571], ["Si", 0.261, 0.6909, 0.2736], ["O", 0.0123, 0.5887, 0.5919], ["O", 0.8847, 0.7166, 0.6006], ["O", 0.9451, 0.1301, 0.6775], ["O", 0.7641, 0.3927, 0.7509], ["O", 0.4669, 0.4808, 0.3903], ["Si", 0.8902, 0.9736, 0.675], ["O", 0.2259, 0.4288, 0.358], ["H", 0.7043, 0.1352, 0.2474], ["H", 0.3291, 0.8605, 0.2235], ["H", 0.5166, 0.4882, 0.209], ["H", 0.813, 0.4686, 0.2588], ["H", 0.2412, 0.2486, 0.9093], ["H", 0.536, 0.6933, 0.8761], ["H", 0.6644, 0.5287, 0.9111], ["H", 0.9921, 0.5912, 0.934]]}, "structure_after_r2scan": {"lattice_angstrom": [[11.46, 0.0, 0.0], [-5.73, 9.924, 0.0], [0.0, 0.0, 28.406]], "sites_fractional": [["Mo", 0.1136, 0.6778, 0.0617], ["Se", 0.7799, 0.3437, 0.0027], ["Se", 0.7795, 0.3432, 0.12], ["Mo", 0.279, 0.0108, 0.0609], ["Se", 0.9474, 0.6796, 0.004], ["Se", 0.9468, 0.6775, 0.1203], ["Mo", 0.1119, 0.1768, 0.0613], ["Se", 0.7795, 0.8442, 0.0029], ["Se", 0.7784, 0.8441, 0.1204], ["Mo", 0.2801, 0.5107, 0.0613], ["Se", 0.9454, 0.1771, 0.0028], ["Se", 0.9455, 0.1768, 0.1201], ["Mo", 0.4459, 0.8445, 0.0603], ["Se", 0.1134, 0.5105, 0.0034], ["Se", 0.1137, 0.5107, 0.1202], ["Mo", 0.4445, 0.342, 0.0614], ["Se", 0.1114, 0.0101, 0.0028], ["Se", 0.1131, 0.0113, 0.1201], ["Mo", 0.6126, 0.6782, 0.0614], ["Se", 0.2787, 0.3431, 0.0028], ["Se", 0.2783, 0.3431, 0.1198], ["Mo", 0.779, 0.0104, 0.0614], ["Se", 0.4464, 0.6772, 0.0023], ["Se", 0.4455, 0.6793, 0.1191], ["Mo", 0.6127, 0.1775, 0.0611], ["Se", 0.2783, 0.8439, 0.0023], ["Se", 0.2807, 0.8455, 0.1192], ["Mo", 0.7809, 0.5103, 0.0613], ["Se", 0.4458, 0.1769, 0.0025], ["Se", 0.4455, 0.1762, 0.1199], ["Mo", 0.9457, 0.8446, 0.0619], ["Se", 0.6117, 0.5093, 0.0039], ["Se", 0.6139, 0.5101, 0.1189], ["Mo", 0.9461, 0.3437, 0.0615], ["Se", 0.6136, 0.0116, 0.0023], ["Se", 0.6115, 0.0099, 0.1194], ["O", 0.7522, 0.6574, 0.4709], ["O", 0.2416, 0.864, 0.5548], ["O", 0.2329, 0.3508, 0.6388], ["O", 0.1094, 0.2475, 0.8234], ["O", 0.9908, 0.3607, 0.3337], ["Si", 0.1339, 0.2557, 0.4445], ["O", 0.767, 0.61, 0.9052], ["Si", 0.7291, 0.0892, 0.7829], ["O", 0.2633, 0.6173, 0.7036], ["O", 0.0697, 0.0062, 0.8529], ["O", 0.6248, 0.9111, 0.3148], ["Si", 0.1413, 0.1827, 0.5456], ["Si", 0.206, 0.0369, 0.681], ["O", 0.9857, 0.8591, 0.7764], ["O", 0.5852, 0.6161, 0.2844], ["O", 0.2878, 0.3418, 0.5514], ["Al", 0.4728, 0.7743, 0.4478], ["O", 0.5487, 0.5405, 0.5285], ["Al", 0.4654, 0.3805, 0.5489], ["O", 0.0421, 0.4009, 0.6637], ["O", 0.6944, 0.3155, 0.593], ["O", 0.8064, 0.9239, 0.2528], ["O", 0.9111, 0.3562, 0.5465], ["O", 0.7504, 0.7823, 0.5476], ["O", 0.5948, 0.7657, 0.4794], ["O", 0.6635, 0.9468, 0.8094], ["O", 0.6562, 0.4215, 0.428], ["O", 0.8439, 0.508, 0.6629], ["O", 0.9976, 0.935, 0.4295], ["Si", 0.2728, 0.0028, 0.5792], ["O", 0.3365, 0.594, 0.2661], ["Al", 0.3723, 0.3397, 0.6621], ["Si", 0.3065, 0.1626, 0.387], ["O", 0.6656, 0.662, 0.6316], ["O", 0.3601, 0.6029, 0.4305], ["O", 0.9756, 0.7341, 0.8548], ["Si", 0.8768, 0.5859, 0.8779], ["O", 0.5216, 0.1445, 0.6737], ["O", 0.5518, 0.788, 0.2314], ["Si", 0.4907, 0.8232, 0.3464], ["Si", 0.871, 0.5194, 0.719], ["O", 0.0825, 0.2107, 0.3064], ["Si", 0.1023, 0.0806, 0.306], ["O", 0.8895, 0.1494, 0.7743], ["Si", 0.7098, 0.6279, 0.3156], ["O", 0.5137, 0.7435, 0.6745], ["O", 0.806, 0.8729, 0.7156], ["O", 0.6763, 0.724, 0.7963], ["O", 0.2378, 0.1273, 0.3355], ["O", 0.2594, 0.2413, 0.4231], ["O", 0.0811, 0.0022, 0.257], ["Si", 0.5124, 0.048, 0.7163], ["Si", 0.0583, 0.8737, 0.8282], ["O", 0.9279, 0.5444, 0.349], ["Si", 0.6546, 0.6845, 0.5056], ["O", 0.4425, 0.0976, 0.5746], ["O", 0.2623, 0.0177, 0.4105], ["Si", 0.5678, 0.4087, 0.3822], ["Al", 0.8059, 0.7675, 0.7589], ["Si", 0.7604, 0.332, 0.5419], ["O", 0.1041, 0.5787, 0.5046], ["O", 0.1387, 0.6113, 0.407], ["O", 0.4657, 0.2481, 0.3775], ["O", 0.1597, 0.3967, 0.4638], ["O", 0.4582, 0.5259, 0.2052], ["Si", 0.5192, 0.6192, 0.6508], ["Si", 0.4851, 0.6309, 0.2479], ["Si", 0.2796, 0.8574, 0.4992], ["O", 0.7518, 0.7185, 0.3636], ["Si", 0.7904, 0.7679, 0.5998], ["O", 0.4467, 0.0779, 0.7638], ["O", 0.7115, 0.2008, 0.8136], ["O", 0.4622, 0.7431, 0.7655], ["Si", 0.3828, 0.5398, 0.382], ["O", 0.4667, 0.6707, 0.3501], ["Si", 0.2947, 0.0287, 0.7782], ["Si", 0.2757, 0.4454, 0.5911], ["O", 0.8413, 0.6991, 0.281], ["O", 0.0229, 0.5504, 0.7317], ["O", 0.9116, 0.5734, 0.4406], ["Si", 0.0225, 0.2899, 0.7897], ["Si", 0.8134, 0.3611, 0.8059], ["O", 0.062, 0.7391, 0.6695], ["O", 0.2115, 0.9051, 0.8149], ["Si", 0.7683, 0.5267, 0.4636], ["Si", 0.1132, 0.4877, 0.71], ["O", 0.4676, 0.2649, 0.5111], ["O", 0.0905, 0.1605, 0.4924], ["O", 0.2133, 0.952, 0.7277], ["Al", 0.0333, 0.8082, 0.7193], ["O", 0.5053, 0.8774, 0.3993], ["O", 0.9658, 0.5374, 0.9071], ["O", 0.2867, 0.191, 0.6925], ["O", 0.4941, 0.7213, 0.8548], ["O", 0.8518, 0.915, 0.6237], ["Si", 0.6675, 0.9215, 0.2591], ["O", 0.1632, 0.4747, 0.5752], ["Al", 0.9151, 0.8727, 0.2712], ["O", 0.9683, 0.9511, 0.3318], ["Si", 0.9774, 0.4792, 0.3085], ["Si", 0.1813, 0.1629, 0.8385], ["O", 0.419, 0.5707, 0.604], ["O", 0.0441, 0.1885, 0.5844], ["Si", 0.0088, 0.6211, 0.3957], ["O", 0.9633, 0.3799, 0.8133], ["Al", 0.1962, 0.5646, 0.457], ["O", 0.1192, 0.5973, 0.2891], ["O", 0.7993, 0.4666, 0.8393], ["O", 0.6562, 0.1916, 0.514], ["Si", 0.411, 0.7469, 0.713], ["O", 0.2508, 0.9916, 0.6348], ["O", 0.6546, 0.4732, 0.3344], ["O", 0.3372, 0.7614, 0.4832], ["O", 0.7628, 0.4569, 0.5141], ["O", 0.1456, 0.8335, 0.4724], ["Si", 0.0484, 0.5023, 0.5524], ["Si", 0.0881, 0.3055, 0.3497], ["O", 0.3591, 0.8025, 0.3168], ["O", 0.0403, 0.9556, 0.6842], ["Si", 0.4987, 0.1453, 0.5168], ["O", 0.2878, 0.2366, 0.8803], ["Si", 0.5757, 0.7822, 0.8062], ["O", 0.8629, 0.6568, 0.7336], ["O", 0.8656, 0.4108, 0.2673], ["O", 0.2671, 0.1479, 0.7944], ["O", 0.4728, 0.4948, 0.6865], ["O", 0.4144, 0.8889, 0.7041], ["O", 0.2729, 0.7722, 0.2282], ["Al", 0.0462, 0.2613, 0.6402], ["Al", 0.9089, 0.8422, 0.3799], ["Si", 0.9574, 0.6366, 0.6309], ["O", 0.6584, 0.073, 0.7319], ["O", 0.0418, 0.7802, 0.386], ["O", 0.1202, 0.383, 0.7478], ["O", 0.0344, 0.217, 0.3984], ["O", 0.4609, 0.3233, 0.6119], ["O", 0.6645, 0.0483, 0.2348], ["Si", 0.1173, 0.9008, 0.4277], ["Al", 0.5438, 0.2253, 0.6206], ["O", 0.4048, 0.0103, 0.4887], ["O", 0.1984, 0.0794, 0.5577], ["Si", 0.2745, 0.6932, 0.2755], ["O", 0.0234, 0.5871, 0.5922], ["O", 0.896, 0.7144, 0.6017], ["O", 0.9563, 0.1288, 0.6778], ["O", 0.7773, 0.393, 0.7525], ["O", 0.479, 0.4792, 0.393], ["Si", 0.9023, 0.9723, 0.6757], ["O", 0.2415, 0.4287, 0.3588], ["H", 0.7196, 0.1366, 0.248], ["H", 0.3576, 0.8494, 0.2197], ["H", 0.5244, 0.4983, 0.202], ["H", 0.8357, 0.4681, 0.2536], ["H", 0.2647, 0.2681, 0.9082], ["H", 0.5382, 0.6989, 0.8789], ["H", 0.6983, 0.5392, 0.9241], ["H", 0.035, 0.5983, 0.9282]]}, "definitions": "The barrier for holes is the channel's valence edge less the insulator's, and that for electrons is the insulator's conduction edge less the channel's. By our own rule, the glass's valence edge passes over one filled level for every 20 anions, which in oxides usually puts it 0.2 to 0.7 eV under the highest, and with nitrogen can put it further. Its conduction edge passes over up to as many empty levels that are spread over fewer than ten atoms.", "run_times": ["r²SCAN and HSE06 on the channel in our DFT code, 2 runs (3 to 12 atoms): 10 to 58 s each on 16 vCPUs (AMD EPYC).", "melt, quench and vibrations of the glass with PET-MAD, 6 runs (116 atoms): 2,184 to 2,346 s each on 4 vCPUs (AMD EPYC).", "r²SCAN relaxation of the glass in our DFT code, 6 runs (116 atoms): 107 to 225 s each on 16 vCPUs (AMD EPYC, Intel Xeon).", "levels of the glass in our DFT code, once with HSE06 and twice with dielectric-dependent PBE0, 6 runs (116 atoms): 189 to 423 s each on 16 vCPUs (AMD EPYC).", "melt and quench of the film with PET-MAD, 16 runs (157 atoms): 2,177 to 3,056 s each on 4 vCPUs (AMD EPYC).", "relaxation of the sheet on the film with PET-MAD and D3, 16 runs (193 atoms): 630 to 1,792 s each on 4 vCPUs (AMD EPYC).", "r²SCAN+rVV10 relaxation of the stack in our DFT code, 16 runs (193 atoms): 75 to 249 s each on 16 vCPUs (AMD EPYC, Intel Xeon)."]}